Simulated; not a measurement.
{"material": "a (101) superlattice of rutile TiO₂ and GeO₂, with 2 and 1 planes of cations in turn, stress-free", "wanted": "its energy against competing phases", "series": ["a (101) superlattice of rutile TiO₂ and another oxide, with 2 and 1 planes of cations in turn, stress-free: that oxide changes", "a (hkl) superlattice of rutile TiO₂ and GeO₂, with 2 and 1 planes of cations in turn, stress-free: the layers' plane changes", "a (101) superlattice of rutile TiO₂ and GeO₂, stress-free: the number of planes of each changes"], "method": "Plane-wave PAW DFT in VASP 6.6.1 (a patched build, r10), at 0 K and without spin, in a neutral periodic cell, Ti₈Ge₄O₂₄. It has a cutoff of 600 eV, mostly the GW potentials, a correction for Pulay stress, and 18 k-points, moved a quarter of a step off Γ. The learned potential PET-MAD searched for distortions from 34 shaken starts, and PBEsol relaxed its lowest minimum. Each functional relaxed the atoms and the lattice itself, and went on downhill wherever a vibration at Γ was unstable, alone or with a strain, whose stiffness was taken from the learned potential. So only distortions with this cell's period were tried. Each other phase has its own search and relaxations, in a cell and on a k-mesh of its own. HSE06's energies are for the r²SCAN+rVV10 structures, as PBEsol's on a fine k-mesh plus the hybrid's change from it on a coarse one.", "definitions": "A formula unit is that of the undoped host, TiO₂, with its share of any added or missing atoms. Energies have no zero-point or thermal part, and no surfaces. A cell's framework is the bonds of the cations on Ti's sites, up to 1.3 times each one's mean length. The cell counts as its phase while it keeps most of the ideal framework's bonds, gains few others, and keeps roughly its shape, so it may be tilted, distorted, or rebuilt around a dopant. Coordinations are Hoppe's effective ones. Other compounds of these elements, which weren't tried, may lie lower.", "known_errors": ["Against measurements, where the first method is judged by marks that were set beforehand.", "The enthalpy from undoped rutile to anatase, brookite and α-PbO₂-type TiO₂, in r²SCAN+rVV10, PBEsol, the LDA and HSE06: 3 changes are off by 169%, 287%, 240% and 305% of their mean size (mark 50%); the sign is right in 0, 0, 0 and 0 of 3 (mark 100%). That misses.", "No superlattice has a check against measurements.", "No energy of splitting has a check against measurements.", "In four cases, finer k-meshes moved these energies by up to 1.5 meV per formula unit (6% of that difference), and HSE06's by up to 4 meV (1% of that one).", "The learned potential slightly favours polar forms. Of the first 135 cells that were searched again from another seed, two ended lower, by 1 and 4 meV per formula unit. "], "a_formula_unit_could_split_into": {"rutile TiO₂": 0.667, "rutile GeO₂": 0.333}, "its energy over the compounds into which it could split, in meV per formula unit": {"r²SCAN+rVV10": 67.3, "PBEsol": 60.8, "LDA": 67.8, "HSE06": 68.3, "methods_agree_on_the_sign": "yes"}, "each_phase_in_r²SCAN+rVV10": {"rutile": {"space_group": "P2_1/c", "a_b_c_A": [4.519, 4.516, 2.944], "volume_per_formula_unit_A3": 30.04, "mean_bond_A_and_coordination": {"Ti": [1.943, 5.8], "Ge": [1.9, 6.0]}, "framework's_bonds": {"ideal": 72, "lost": 0, "new": 0}, "largest_shift_from_an_ideal_site_A": 0.14, "HSE06_gap_eV": 3.65}, "rutile TiO₂": {"space_group": "P4_2/mnm", "a_b_c_A": [4.584, 4.584, 2.951], "volume_per_formula_unit_A3": 31.0, "mean_bond_A_and_coordination": {"Ti": [1.954, 6.0]}, "framework's_bonds": {"ideal": 48, "lost": 0, "new": 0}, "largest_shift_from_an_ideal_site_A": 0.0, "HSE06_gap_eV": 3.4}, "rutile GeO₂": {"space_group": "P4_2/mnm", "a_b_c_A": [4.404, 4.404, 2.875], "volume_per_formula_unit_A3": 27.87, "mean_bond_A_and_coordination": {"Ge": [1.887, 6.0]}, "framework's_bonds": {"ideal": 48, "lost": 0, "new": 0}, "largest_shift_from_an_ideal_site_A": 0.0, "HSE06_gap_eV": 3.77}}, "run_times": ["a search with the learned potential PET-MAD, 3 runs (24 to 36 atoms): 45 to 108 s each on 16 vCPUs (AMD EPYC).", "PBEsol relaxation in VASP, 2 runs (36 atoms): 542 to 655 s each on 32 vCPUs (AMD EPYC).", "PBEsol forces on displaced atoms in VASP, 4 runs (36 atoms): 1,352 to 2,339 s each on 32 vCPUs (AMD EPYC).", "r²SCAN+rVV10 relaxation in VASP, 2 runs (36 atoms): 1,084 to 2,287 s each on 32 vCPUs (AMD EPYC).", "PBEsol permittivity and Born charges by perturbation theory in VASP, 2 runs (36 atoms): 2,217 to 3,802 s each on 32 vCPUs (AMD EPYC).", "r²SCAN+rVV10 forces on displaced atoms in VASP, 3 runs (36 atoms): 1,030 to 1,361 s each on 32 vCPUs (Intel Xeon).", "r²SCAN+rVV10 forces on a crystal that slides across the grid in VASP, 4 runs (24 to 36 atoms): 154 to 1,115 s each on 16 vCPUs (AMD EPYC, Intel Xeon).", "r²SCAN+rVV10 relaxation under constant forces in VASP (36 atoms): 1,660 s on 32 vCPUs (AMD EPYC).", "r²SCAN+rVV10 levels on a fine mesh in VASP (36 atoms): 442 s on 32 vCPUs (Intel Xeon).", "PBEsol relaxation under constant forces in VASP (36 atoms): 528 s on 32 vCPUs (AMD EPYC).", "PBEsol levels on a fine mesh in VASP, 2 runs (36 atoms): 311 to 380 s each on 32 vCPUs (AMD EPYC).", "LDA relaxation in VASP (36 atoms): 1,020 s on 32 vCPUs (AMD EPYC).", "LDA forces on displaced atoms in VASP (36 atoms): 1,740 s on 32 vCPUs (AMD EPYC).", "LDA permittivity and Born charges by perturbation theory in VASP (36 atoms): 2,655 s on 32 vCPUs (AMD EPYC).", "LDA relaxation under constant forces in VASP (36 atoms): 316 s on 32 vCPUs (Intel Xeon).", "LDA levels on a fine mesh in VASP (36 atoms): 166 s on 32 vCPUs (Intel Xeon).", "HSE06 single point in VASP, 3 runs (24 to 36 atoms): 557 to 764 s each on 32 vCPUs (AMD EPYC, Intel Xeon).", "dielectric-dependent hybrid single point in VASP (36 atoms): 717 s on 32 vCPUs (Intel Xeon).", "PBEsol relaxation in VASP, 6 runs (24 atoms): 185 to 577 s each on 16 vCPUs (AMD EPYC, Intel Xeon).", "PBEsol forces on displaced atoms in VASP, 9 runs (24 atoms): 512 to 931 s each on 16 vCPUs (AMD EPYC, Intel Xeon).", "r²SCAN+rVV10 relaxation in VASP, 4 runs (24 atoms): 936 to 1,492 s each on 16 vCPUs (AMD EPYC, Intel Xeon).", "PBEsol permittivity and Born charges by perturbation theory in VASP, 2 runs (24 atoms): 937 to 1,226 s each on 16 vCPUs (AMD EPYC).", "r²SCAN+rVV10 forces on displaced atoms in VASP, 4 runs (24 atoms): 676 to 924 s each on 16 vCPUs (AMD EPYC, Intel Xeon).", "LDA relaxation in VASP, 2 runs (24 atoms): 311 to 877 s each on 16 vCPUs (AMD EPYC).", "LDA forces on displaced atoms in VASP, 2 runs (24 atoms): 286 to 407 s each on 16 vCPUs (AMD EPYC, Intel Xeon).", "PBEsol levels on a fine mesh in VASP, 2 runs (24 atoms): 126 to 295 s each on 16 vCPUs (AMD EPYC, Intel Xeon)."]}